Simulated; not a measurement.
{"formula": "BaSrPdAu", "space_group": "Amm2", "property": "orbital make-up of the electronic states", "method": {"name": "r²SCAN, with Löwdin's projections of the states", "program": "our DFT code", "known_error": "In our tests on 61 crystals, our DFT code and VASP agreed within 0.05 eV on a centre and 1 point on a share nine times in ten, but another choice of orbitals often changes a share by 10 to 60% of itself, and typically moves a centre by 0.1 eV, or by 0.3 for an early metal's d and 0.7 for a metal's p."}, "notes": ["Our DFT code projects the states on free atoms' orbitals, made orthogonal by Löwdin's method, and our own script averages over energy, so counts and shares are approximate.", "A shell's centre is the mean energy of the middle 80% of its filled states, over all its element's atoms, and its marks are the means around their 10% and 90% points. Its count includes its share of the bonds, so a formally empty shell has one too.", "Energies are from the Fermi level, and states are counted down to −12 eV, or −17 for Ba 5p. A shell may have gaps between its marks, so its centre is a mean and needn't be a level. Weight in a distant band can pull a mark far out, and the centre too.", "Densities of states are of both spins, and are converged to about 5%, except beside narrow peaks and in dips. Those at the Fermi level are averaged over about 0.1 eV, so beside a steep edge they take in its tail.", "The rest of the states lies in shells that aren't named, such as most elements' outer s, or in no orbital, as between the atoms. Most metals' empty p shells aren't projected on, so their neighbours' counts and shares take in part of that weight.", "The empty d shells of Ba and Sr are projected on for the shares, and not for the counts.", "The d shells of Ba and Sr are wide enough to take in part of the neighbours' states, so their weight at the Fermi level can be too high.", "These states are calculated without spin–orbit coupling, which would split Au 5d and Ba 5p."], "structure": {"cell": {"a": 4.736, "b": 4.383, "c": 11.677}, "sites": [["Ba", "2a", 0, 0, 0], ["Sr", "2b", 0.5, 0, 0.2773], ["Pd", "2a", 0, 0, 0.7147], ["Au", "2b", 0.5, 0, 0.5705]], "relaxed_in": "r²SCAN", "starting_structure": "a calculated one from the Alexandria database"}, "values": {"filled_shells": {"Ba 5p": {"electrons_per_atom": 6.0, "centre_eV": -14.06, "lower_mark_eV": -14.2, "upper_mark_eV": -13.9}, "Pd 4d": {"electrons_per_atom": 9.7, "centre_eV": -2.51, "lower_mark_eV": -3.4, "upper_mark_eV": -2.1}, "Au 5d": {"electrons_per_atom": 9.8, "centre_eV": -4.79, "lower_mark_eV": -5.0, "upper_mark_eV": -4.1}}, "states_at_the_fermi_level_per_eV_per_atom": 0.44, "mean_states_per_eV_per_atom_in_ranges_from_the_fermi_level": {"−1.5 to 0 eV": 0.38, "−0.3 to 0 eV": 0.37, "0 to 0.3 eV": 0.54, "0 to 1.5 eV": 0.83}, "shares_at_the_fermi_level_percent": {"Ba 5d": 31, "Sr 4d": 24, "Pd 4d": 5, "Au 5d": 2, "the rest": 39}, "states_at_the_fermi_level_per_eV_per_atom_of_its_element": {"Ba 5d": 0.54, "Sr 4d": 0.42, "Pd 4d": 0.082, "Au 5d": 0.032}}, "ground_state": {"method": "r²SCAN", "program": "our DFT code", "energy_above_hull_meV_per_atom": 8, "magnetic_order": "none"}, "notes_on_the_results": {"notes": ["Within 1.5 eV of the Fermi level the density of states, per eV and atom and averaged over about 0.1 eV, is highest (1.38) at +1.40 eV. Within 1.5 eV of the Fermi level it is lowest (0.038) at −1.05 eV."]}, "run_times": {"this_property": ["Our DFT code, r²SCAN single point with density of states, 2 runs (4 atoms, 648 k-points, 3,584-point k-mesh for the density of states): 27 to 31 s each on 16 vCPUs (AMD EPYC).", "Of these, the runs added for the analysis of the shells (methods run: r²SCAN) used 8.3 vCPU-minutes.", "Of these, the runs added for the analysis of the Fermi level (methods run: r²SCAN) used 7.2 vCPU-minutes.", "A calculation may also rest on runs that weren't added for it."]}}